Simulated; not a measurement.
{"property": "formation energy and charge levels of a defect in a 2D semiconductor or insulator", "host": "monolayer SnSe₂ (1T)", "formula": "SnSe2", "defect": "a vacancy on a site of Sn", "symbol": "v_Sn", "series": ["Atoms on a site of Sn, in monolayer SnSe₂, with what is put in changing", "Monolayers with a vacancy on the site of a cation, with the host changing"], "method": "Plane-wave PAW DFT in our DFT code, on a free-standing monolayer that repeats only in its plane, with no symmetry and no vibrations. r²SCAN+rVV10 made 95 rough relaxations in a cell of 36 sites at one k-point, from different sites, remade bonds, random moves and net spins, and from the lowest neutral shapes among 120 relaxations in the learned potential PET-MAD and in another. r²SCAN+rVV10 relaxed the lowest few at each charge in the main cell of 108 sites at Γ, and HSE06, which has no dispersion here, relaxed the lowest few of those, and each charge's shape at the next. r²SCAN+rVV10 also tried HSE06's lowest. rev-vdW-DF2 relaxed only r²SCAN+rVV10's lowest, or failing that HSE06's. Each of these three functionals has its own lattice, which is held. Forces were brought under 0.025 eV/Å. The charges from −2 to +2 were tried. The screened hybrid is a single point on HSE06's structure. It is r²SCAN with a share of exact exchange that follows the sheet's calculated screening, from 10% at short range to 100% at long range. Spin–orbit coupling is only in the values that name it, which are single points with any moment along the normal. Each listed charge's lowest state in the main cell was tested by our DFT code's search for lower electronic states. A charged cell is corrected to a lone defect by our own form of the dielectric-slab correction (after Komsa and others, Phys. Rev. X 4, 031044), with r²SCAN+rVV10's static polarisabilities and the far atoms' potentials.", "lab_check_and_known_error": "This kind missed its lab check for levels, sites and ionisation energies, and passed it for the type of doping. The levels were measured by tunnelling in Mo and W dichalcogenides on substrates, while these sheets are free, and are themselves uncertain by 0.1 to 0.35 eV. With spin–orbit shifts added, HSE06's one-electron levels missed 21 measured depths by 0.30 eV on average (14% of the gap, against a mark of 10%), mostly by being shallower, and ordered 87% of clearly different pairs rightly. Its charge transition levels missed 12 by 0.29 eV (15%), the screened hybrid's by 0.27 (14%), and both ordered only 55% rightly. HSE06 had the measured type of doping in 24 of 26 cases, and the site, shape or spin in 10 of 14, some of them measured on thicker crystals, and two hosts' ionisation energies missed by 3% on average. Before doubtful measurements were set aside those were 25 of 29, 10 of 15 and, for three hosts, 6%. No formation energy was checked against a measurement. In r²SCAN+rVV10, and mostly in Mo and W dichalcogenides, a cell about twice as large moved formation energies and levels by 0.02 eV on average (under 1% of the mean energy or gap), though a shallow carrier's can move by 0.2. In that functional VASP repeated 49 formation energies to 0.02 eV on average (0.7% of their mean size), and 99 levels to under 0.01 eV (0.3% of the gap). In 59 cases from across this kind, a search with three times the starts found an HSE06 state that was over 0.1 eV lower (4% of a typical gap) at 10 of 195 charges, by up to 0.85 eV, though at none in a Mo or W dichalcogenide.", "definitions": "A defect counts as named while its guests stay near their sites and no other atom leaves its own by most of a bond. Other defects of the same atoms, such as swaps, weren't searched in full. Charge transition levels are thermodynamic, between the lowest shapes and spins found at each charge, and include the weakly screened energy of charging a sheet in vacuum. Of the band gaps, only the screened hybrid's and G₀W₀'s have that energy too, so a level just beyond another method's edge (a negative depth) can be inside a free sheet's gap. The screened hybrid's depths can be a few tenths of an eV too large, as its gap is mostly wider than G₀W₀'s and lacks spin–orbit coupling. A substrate or a dielectric would narrow the gap, and make donors and acceptors shallower. A carrier spreads over the cell if its mean weight on the outer half of the atoms is over 60% of that on all. A charge that is only such a carrier isn't counted, and a method that doesn't hold a charge has no value for its levels. A defect that is positive at mid-gap acts as a donor, and one that is negative as an acceptor, while a neutral one may still be a deep trap. There two charges are given where a level lies within 0.1 eV, and a neutral defect's spread carrier counts as given up. The screening length is 2π times the in-plane polarisability. One-electron levels are Kohn–Sham eigenvalues above that method's valence band, aligned by the far atoms with no charge correction. They're among the ten bands on either side of the last filled one, less those that spread over the cell. Without spin or spin–orbit coupling each holds two electrons. HSE06's solid reservoirs have r²SCAN+rVV10's cells, which are scaled to its own minimum unless they hold layers, chains or molecules. In a limit that is rich in one of the host's elements, the monolayer sets the other's, and no further compound is considered. A method in which the monolayer is unstable against its elements has no such limits. Heights count from the bent sheet, and nearest atoms are in Å from the defect's middle, with z along the normal. Moments are Hirshfeld's. A small v is a vacancy.", "notes": ["In HSE06 and r²SCAN+rVV10 neutral v_Sn is metastable, since the same atoms are lower as another defect, which is described at the end. No barrier between them was calculated, and no other neutral value is of that form.", "v_Sn(-2) ended with another shape in rev-vdW-DF2 than it started with.", "In HSE06 the charge +1 is stable over less than 0.15 eV, which is within the method's error.", "In the screened hybrid the charge -2 is stable over less than 0.15 eV, which is within the method's error."], "host_values": {"lattice_constants_Å": {"HSE06": [3.823], "r²SCAN+rVV10": [3.815], "rev-vdW-DF2": [3.848]}, "bonds_in_HSE06_Å": {"Sn–Se": [2.7]}, "band_gap_eV": {"HSE06": 1.52, "screened hybrid": 2.36, "r²SCAN+rVV10": 1.1, "rev-vdW-DF2": 0.71, "r²SCAN+rVV10 with spin–orbit coupling": 1.08, "G₀W₀ from r²SCAN, on HSE06's structure": 2.19}, "valence_band_from_the_vacuum_eV": {"HSE06": -6.58, "screened hybrid": -7.05, "r²SCAN+rVV10": -6.34, "rev-vdW-DF2": -6.17, "r²SCAN+rVV10 with spin–orbit coupling": -6.29}, "static_screening_length_in_r²SCAN+rVV10_Å": 57.8, "carriers_trapped_by_the_perfect_sheet": {"about": "In the same cells and methods, the sheet with no defect was searched for a pair of holes or of electrons that traps itself, from joined atoms and broken bonds, and in HSE06 for a single carrier, from a few distortions. A positive depth means that they are lower trapped than in the band, and a negative one that the state is metastable. No barrier to trapping was calculated, and none of this was checked against a measurement.", "states": [{"carriers": "two holes", "structure_in_HSE06": "Of the host's atoms, these have drawn together: Se–Se from 3.82 to 2.39 Å. Of the host's atoms, these have drawn apart: Se–Sn from 2.70 to 3.85 Å (×2). The sheet bends by 0.2 Å across the cell.", "transition": "(+2/0)", "above_the_valence_band_eV": {"HSE06": -0.08, "screened hybrid": 0.24, "r²SCAN+rVV10": -0.44}}]}, "formation_energy_eV_per_formula_unit": {"HSE06": -1.22, "r²SCAN+rVV10": -1.11, "rev-vdW-DF2": -0.81}}, "formation_energy_when_neutral_eV": {"caution": "Some of these results are doubtful; see the notes after them.", "from α-Sn": {"HSE06": 3.35, "r²SCAN+rVV10": 3.6, "rev-vdW-DF2": 3.05}, "Sn-rich": {"HSE06": 3.35, "r²SCAN+rVV10": 3.6, "rev-vdW-DF2": 3.05}, "Se-rich": {"HSE06": 2.13, "r²SCAN+rVV10": 2.49, "rev-vdW-DF2": 2.24}, "notes_on_the_results": {"caution": ["At the charge 0 the same atoms were 0.6 eV lower as another defect, in HSE06, which isn't counted. The defect bends or strains the whole cell, so its energies depend on the cell's size, and a substrate would change them."]}}, "charge_with_the_Fermi_level_at_mid_gap": {"HSE06": "0", "screened hybrid": "0", "r²SCAN+rVV10": "0", "rev-vdW-DF2": "+1 or 0"}, "charges_stable_within_the_gap": {"HSE06": [2, 1, 0], "screened hybrid": [2, 0, -1, -2]}, "charge_transition_levels": [{"transition": "(+2/+1)", "caution": "Some of these results are doubtful; see the notes after them.", "from_the_vacuum_eV": {"HSE06": -5.98, "screened hybrid": -6.06, "r²SCAN+rVV10": -6.08, "rev-vdW-DF2": -6.29, "r²SCAN+rVV10 with spin–orbit coupling": -6.07}, "above_the_valence_band_eV": {"HSE06": 0.6, "screened hybrid": 0.98, "r²SCAN+rVV10": 0.25, "rev-vdW-DF2": -0.11, "r²SCAN+rVV10 with spin–orbit coupling": 0.22}, "below_the_conduction_band_eV": {"HSE06": 0.92, "screened hybrid": 1.38, "r²SCAN+rVV10": 0.85, "rev-vdW-DF2": 0.82, "r²SCAN+rVV10 with spin–orbit coupling": 0.85}, "notes_on_the_results": {"caution": ["In rev-vdW-DF2 a carrier spreads over the cell, unlike in HSE06. At the charge +2 the same atoms were 0.7 eV lower as another defect, in r²SCAN+rVV10's rough search, which isn't counted. At the charge +1 the same atoms were 1.1 eV lower as another defect, in r²SCAN+rVV10's rough search, which isn't counted. In the screened hybrid the charge +1 is never the lowest (negative U)."]}}, {"transition": "(+1/0)", "caution": "Some of these results are doubtful; see the notes after them.", "from_the_vacuum_eV": {"HSE06": -5.97, "screened hybrid": -6.18, "r²SCAN+rVV10": -6.2, "rev-vdW-DF2": -5.79, "r²SCAN+rVV10 with spin–orbit coupling": -6.2}, "above_the_valence_band_eV": {"HSE06": 0.61, "screened hybrid": 0.86, "r²SCAN+rVV10": 0.13, "rev-vdW-DF2": 0.38, "r²SCAN+rVV10 with spin–orbit coupling": 0.1}, "below_the_conduction_band_eV": {"HSE06": 0.92, "screened hybrid": 1.5, "r²SCAN+rVV10": 0.97, "rev-vdW-DF2": 0.33, "r²SCAN+rVV10 with spin–orbit coupling": 0.98}, "notes_on_the_results": {"caution": ["In rev-vdW-DF2 a carrier spreads over the cell, unlike in HSE06. At the charge +1 the same atoms were 1.1 eV lower as another defect, in r²SCAN+rVV10's rough search, which isn't counted. At the charge 0 the same atoms were 0.6 eV lower as another defect, in HSE06, which isn't counted. In the screened hybrid the charge +1 is never the lowest (negative U)."]}}, {"transition": "(0/-1)", "caution": "Some of these results are doubtful; see the notes after them.", "from_the_vacuum_eV": {"HSE06": -4.75, "screened hybrid": -4.91, "r²SCAN+rVV10": -4.92, "rev-vdW-DF2": -4.96, "r²SCAN+rVV10 with spin–orbit coupling": -4.92}, "above_the_valence_band_eV": {"HSE06": 1.82, "screened hybrid": 2.13, "r²SCAN+rVV10": 1.42, "rev-vdW-DF2": 1.22, "r²SCAN+rVV10 with spin–orbit coupling": 1.38}, "below_the_conduction_band_eV": {"HSE06": -0.3, "screened hybrid": 0.23, "r²SCAN+rVV10": -0.31, "rev-vdW-DF2": -0.51, "r²SCAN+rVV10 with spin–orbit coupling": -0.3}, "notes_on_the_results": {"caution": ["At the charge -1 the carrier is lower when spread over the cell in HSE06 and r²SCAN+rVV10, where a higher state that holds it is counted. At the charge 0 the same atoms were 0.6 eV lower as another defect, in HSE06, which isn't counted."]}}, {"transition": "(-1/-2)", "caution": "Some of these results are doubtful; see the notes after them.", "from_the_vacuum_eV": {"HSE06": -4.73, "screened hybrid": -4.76, "r²SCAN+rVV10": -4.69, "rev-vdW-DF2": -4.69, "r²SCAN+rVV10 with spin–orbit coupling": -4.68}, "above_the_valence_band_eV": {"HSE06": 1.84, "screened hybrid": 2.29, "r²SCAN+rVV10": 1.65, "rev-vdW-DF2": 1.49, "r²SCAN+rVV10 with spin–orbit coupling": 1.61}, "below_the_conduction_band_eV": {"HSE06": -0.32, "screened hybrid": 0.08, "r²SCAN+rVV10": -0.55, "rev-vdW-DF2": -0.77, "r²SCAN+rVV10 with spin–orbit coupling": -0.53}, "notes_on_the_results": {"caution": ["At the charge -1 the carrier is lower when spread over the cell in HSE06 and r²SCAN+rVV10, where a higher state that holds it is counted."]}}, {"transition": "(+2/0)", "caution": "Some of these results are doubtful; see the notes after them.", "from_the_vacuum_eV": {"HSE06": -5.97, "screened hybrid": -6.12, "r²SCAN+rVV10": -6.14, "rev-vdW-DF2": -6.04, "r²SCAN+rVV10 with spin–orbit coupling": -6.13}, "above_the_valence_band_eV": {"HSE06": 0.6, "screened hybrid": 0.92, "r²SCAN+rVV10": 0.19, "rev-vdW-DF2": 0.13, "r²SCAN+rVV10 with spin–orbit coupling": 0.16}, "below_the_conduction_band_eV": {"HSE06": 0.92, "screened hybrid": 1.44, "r²SCAN+rVV10": 0.91, "rev-vdW-DF2": 0.58, "r²SCAN+rVV10 with spin–orbit coupling": 0.92}, "notes_on_the_results": {"caution": ["At the charge +2 the same atoms were 0.7 eV lower as another defect, in r²SCAN+rVV10's rough search, which isn't counted. At the charge 0 the same atoms were 0.6 eV lower as another defect, in HSE06, which isn't counted."]}}], "agreement_of_the_methods": "HSE06, r²SCAN+rVV10 and rev-vdW-DF2 agree on the sign of the formation energy from the elements, and span 0.55 eV, or 15% of the largest. HSE06, screened hybrid, r²SCAN+rVV10 and rev-vdW-DF2 agree on its charge at mid-gap, though a level lies close to there. From the vacuum, the 4 functionals' (+2/+1) levels span 0.31 eV, or 20% of HSE06's gap. From the vacuum, the 4 functionals' (+1/0) levels span 0.41 eV, or 27% of HSE06's gap. From the vacuum, the 4 functionals' (0/-1) levels span 0.21 eV, or 14% of HSE06's gap. From the vacuum, the 4 functionals' (-1/-2) levels span 0.07 eV, or 5% of HSE06's gap. From the vacuum, the 4 functionals' (+2/0) levels span 0.17 eV, or 11% of HSE06's gap.", "states": [{"charge": 2, "method": "HSE06", "net_spin_μB": 0, "structure": "One Se lies 1.08 Å along the normal and 0.74 Å sideways from a site of Sn, with 2 Se at 2.33 and 2.36 Å. From it, that site's other neighbours are 2 Se at 3.54 and 3.67 Å. One Se lies 0.59 Å beyond the sheet's outer plane of atoms, bridging two atoms, with 1 Se at 2.32 Å and 1 Sn at 2.59 Å. Around a taken site of Sn, Se–Se has closed from 3.82 to 3.33 Å. A site of Se is empty, and around it Sn–Sn is 4.29 Å, against 3.82 Å in the perfect sheet. A site of Se is empty, and around it Sn–Sn is 4.17 Å, against 3.82 Å in the perfect sheet. Of the host's atoms, these have drawn apart: Se–Sn from 2.70 to 3.52 Å. The sheet bends by 0.3 Å across the cell.", "Bader_charges_e": ["Se +0.03", "Se -0.26"], "one_electron_levels_in_the_gap_eV": {"HSE06": ["0.08: filled, 92% on Se, 9% on Sn"], "r²SCAN+rVV10 with spin–orbit coupling": ["0.08 (×2): filled"]}, "charge_correction_eV": 2.21, "nearest_atoms": ["Se 1.61 0.31 1.19", "Se -2.75 -1.04 2.17", "Se 2.59 0.81 -0.89", "Se -4.99 -1.58 1.90", "Se 3.12 -1.30 1.95", "Se -0.69 1.05 -1.40", "Se 0.96 -2.27 -1.34", "Sn -2.67 0.09 -0.16", "Sn 3.15 3.33 -0.18", "Sn -0.88 -3.67 -0.25", "Sn -1.13 3.39 -0.43", "Se -2.76 2.38 1.42", "Sn 5.03 -0.13 0.30", "Se -2.72 -4.58 1.47", "Se -2.83 -2.27 -1.47", "Se 4.84 2.18 1.64", "Se 2.90 5.34 1.46", "Sn 2.82 -3.42 0.09", "Se -0.86 5.36 1.34", "Se 0.90 -4.58 1.58", "Sn -4.74 -3.53 0.01", "Se 1.10 4.26 -1.67"], "next_states_found": [{"higher_by_eV": {"HSE06": 0.51}, "net_spin_μB": 0, "structure": "One Se lies 1.54 Å along the normal and 0.47 Å sideways from a site of Sn, with 3 Se at 2.28, 2.35 and 2.52 Å. From it, that site's other neighbours are 2 Se at 3.90 and 4.04 Å. A site of Se is empty, and around it Sn–Sn is 4.26 Å, against 3.82 Å in the perfect sheet. Those two sites are 2.70 Å apart. Of the host's atoms, these have drawn apart: Se–Sn from 2.70 to 3.31 Å. The sheet bends by 0.3 Å across the cell."}, {"higher_by_eV": {"HSE06": 0.58}, "net_spin_μB": 0, "structure": "A site of Sn is empty, and around it Se–Se is 2.32 (×2), 2.40, 3.14, 3.68 (×2), 3.78 (×2), 3.83 (×2) and 3.92 (×2) Å, against 3.83 Å in the perfect sheet. Of the host's atoms, these have drawn together: Se–Se from 3.83 to 2.32 Å (×2) and Se–Se from 3.82 to 2.40 Å. Of the host's atoms, these have drawn apart: Se–Sn from 2.70 to 3.23 Å, Se–Sn from 2.70 to 3.24 Å and Se–Sn from 2.70 to 3.26 Å (×2). The sheet bends by 0.7 Å across the cell."}]}, {"charge": 1, "method": "HSE06", "net_spin_μB": 1, "structure": "One Se lies 0.99 Å along the normal and 0.69 Å sideways from a site of Sn, with 2 Se at 2.33 and 2.36 Å. From it, that site's other neighbours are 2 Se at 3.50 and 3.60 Å. One Se lies 0.54 Å beyond the sheet's outer plane of atoms, bridging two atoms, with 1 Se at 2.32 Å and 1 Sn at 2.60 Å. A site of Se is empty, and around it Sn–Sn is 4.17 Å, against 3.82 Å in the perfect sheet. A site of Se is empty, and around it Sn–Sn is 4.18 Å, against 3.82 Å in the perfect sheet. Of the host's atoms, these have drawn apart: Se–Sn from 2.70 to 3.54 Å. The sheet bends by 0.3 Å across the cell.", "largest_moments_μB": ["Sn 0.24", "Se 0.14", "Se 0.13", "Se 0.13", "Se 0.11"], "Bader_charges_e": ["Se +0.00", "Se -0.28"], "one_electron_levels_in_the_gap_eV": {"HSE06": ["0.10: up, filled, 92% on Se, 8% on Sn", "0.90: up, filled, 69% on Se, 31% on Sn", "0.01: down, filled, 91% on Se, 9% on Sn", "0.12: down, filled, 92% on Se, 8% on Sn"], "r²SCAN+rVV10 with spin–orbit coupling": ["0.09 (×2): filled", "0.87: filled"]}, "charge_correction_eV": 0.57, "nearest_atoms": ["Se 1.85 0.23 1.09", "Se -2.45 -1.06 2.07", "Se 2.92 0.64 -0.97", "Se -4.70 -1.58 1.83", "Se 3.32 -1.37 1.92", "Se -0.39 1.06 -1.48", "Se 1.20 -2.31 -1.38", "Sn -2.37 0.09 -0.26", "Sn 3.27 3.25 0.09", "Sn -0.63 -3.71 -0.31", "Sn -0.85 3.42 -0.50", "Se -2.47 2.35 1.34", "Sn 5.25 -0.14 0.29", "Se -2.47 -4.59 1.42", "Sn 3.07 -3.44 0.06", "Se -0.64 5.36 1.34", "Se -2.58 -2.30 -1.55", "Se 1.15 -4.62 1.54", "Sn -4.48 -3.54 -0.05", "Se 5.17 2.08 1.77", "Se 3.14 5.52 1.59", "Se 1.31 4.33 -1.68"], "next_states_found": [{"higher_by_eV": {"HSE06": 0.28}, "net_spin_μB": 1, "structure": "A site of Sn is empty, and around it Se–Se is 2.34 (×2), 3.08 (×2), 3.81 (×4) and 3.90 (×4) Å, against 3.83 Å in the perfect sheet. Of the host's atoms, these have drawn together: Se–Se from 3.83 to 2.34 Å (×2). The sheet bends by 0.6 Å across the cell."}, {"higher_by_eV": {"HSE06": 0.31}, "net_spin_μB": 1, "structure": "One Se lies 0.84 Å inwards and 0.75 Å sideways from a site of Se, with 1 Se at 2.40 Å and 2 Sn at 2.72 and 3.02 Å. One Se lies 1.45 Å along the normal and 0.55 Å sideways from a site of Sn, with 2 Se at 2.32 and 2.40 Å. From it, that site's other neighbours are 3 Se at 2.99 and 3.98 (×2) Å. A site of Se is empty, and around it Sn–Sn is 4.23 Å, against 3.82 Å in the perfect sheet. The sheet bends by 0.4 Å across the cell."}]}, {"charge": 0, "method": "HSE06", "net_spin_μB": 0, "structure": "A site of Sn is empty, and around it Se–Se is 2.41 (×2), 3.42 (×2), 3.84 (×4) and 3.94 (×4) Å, against 3.83 Å in the perfect sheet. Of the host's atoms, these have drawn together: Se–Se from 3.83 to 2.40 Å and Se–Se from 3.83 to 2.41 Å. The sheet bends by 0.6 Å across the cell.", "one_electron_levels_in_the_gap_eV": {"HSE06": ["0.14: filled, 92% on Se, 8% on Sn", "0.17: filled, 94% on Se, 6% on Sn", "0.26: filled, 91% on Se, 9% on Sn"], "r²SCAN+rVV10 with spin–orbit coupling": ["0.17 (×2): filled", "0.25 (×4): filled"]}, "nearest_atoms": ["Se 0.19 -1.86 -0.93", "Se -0.19 1.86 0.93", "Se 1.51 -1.11 0.93", "Se -1.51 1.11 -0.93", "Se -2.12 -1.22 2.18", "Se 2.11 1.22 -2.19", "Sn -1.86 -3.21 0.54", "Sn 1.86 3.21 -0.54", "Sn -3.72 -0.01 0.54", "Sn 3.72 0.01 -0.55", "Sn 2.05 -3.54 0.01", "Sn -2.05 3.54 -0.01"], "next_states_found": [{"higher_by_eV": {"HSE06": 0.18}, "net_spin_μB": 0, "structure": "One Se lies 0.80 Å inwards and 0.75 Å sideways from a site of Se, with 1 Se at 2.40 Å and 1 Sn at 2.65 Å. From it, that site's other neighbours are 1 Sn at 3.15 Å. A site of Sn is empty, and around it Se–Se is 2.30, 3.73, 3.75 (×2), 3.96, 4.08, 4.10 and 4.16 Å, against 3.83 Å in the perfect sheet. Those two sites are 2.70 Å apart. Of the host's atoms, these have drawn together: Se–Se from 3.82 to 2.30 Å. Of the host's atoms, these have drawn apart: Se–Sn from 2.70 to 3.21 Å, Se–Sn from 2.70 to 3.40 Å and Se–Sn from 2.70 to 3.43 Å. The sheet bends by 0.5 Å across the cell."}, {"higher_by_eV": {"HSE06": 0.28}, "net_spin_μB": 0, "structure": "One Se lies 1.00 Å along the normal and 0.68 Å sideways from a site of Sn, with 2 Se at 2.33 and 2.35 Å. From it, that site's other neighbours are 2 Se at 3.58 Å. One Se lies 0.50 Å beyond the sheet's outer plane of atoms, bridging two atoms, with 1 Se at 2.32 Å and 1 Sn at 2.60 Å. A site of Se is empty, and around it Sn–Sn is 4.03 Å, against 3.82 Å in the perfect sheet. A site of Se is empty, and around it Sn–Sn is 4.19 Å, against 3.82 Å in the perfect sheet. Of the host's atoms, these have drawn apart: Se–Sn from 2.70 to 3.56 Å. The sheet bends by 0.4 Å across the cell."}]}, {"charge": -1, "method": "HSE06", "net_spin_μB": 1, "structure": "A site of Sn is empty, and around it Se–Se is 2.40, 3.26, 3.50 (×2), 3.81 (×2), 3.89 (×2), 4.05 (×2) and 4.07 (×2) Å, against 3.83 Å in the perfect sheet. Of the host's atoms, these have drawn together: Se–Se from 3.83 to 2.40 Å. The sheet bends by 0.5 Å across the cell.", "largest_moments_μB": ["Se 0.46", "Se 0.46"], "one_electron_levels_in_the_gap_eV": {"HSE06": ["0.08: up, filled, 92% on Se, 8% on Sn", "0.27 (×2): up, filled, 94% on Se, 6% on Sn", "0.32: up, filled, 94% on Se, 6% on Sn", "0.23: down, filled, 92% on Se, 8% on Sn", "0.29: down, filled, 93% on Se, 7% on Sn", "0.33: down, filled, 93% on Se, 7% on Sn"], "r²SCAN+rVV10 with spin–orbit coupling": ["0.04: filled", "0.13: filled", "0.32 (×2): filled", "0.37 (×2): filled", "0.40: filled", "0.91: empty"]}, "charge_correction_eV": 0.55, "nearest_atoms": ["Se 0.18 -1.79 -0.94", "Se 1.46 -1.05 0.94", "Se -1.84 1.06 -1.23", "Se 0.00 2.12 1.23", "Se 2.12 1.27 -2.11", "Se -2.16 -1.20 2.12", "Sn 1.82 3.20 -0.38", "Sn -3.68 0.02 0.39", "Sn 3.71 0.04 -0.50", "Sn -1.89 -3.19 0.50", "Sn -1.94 3.37 0.00", "Sn 2.01 -3.49 0.00"]}, {"charge": -2, "method": "HSE06", "net_spin_μB": 0, "structure": "A site of Sn is empty, and around it Se–Se is 2.40, 3.70 (×2), 3.75 (×2), 3.83 (×2), 3.98, 4.20 (×2) and 4.22 (×2) Å, against 3.83 Å in the perfect sheet. Of the host's atoms, these have drawn together: Se–Se from 3.83 to 2.40 Å. The sheet bends by 0.3 Å across the cell.", "one_electron_levels_in_the_gap_eV": {"HSE06": ["0.10: filled, 92% on Se, 8% on Sn", "0.16: filled, 92% on Se, 8% on Sn", "0.36: filled, 93% on Se, 7% on Sn", "0.51: filled, 94% on Se, 6% on Sn", "0.72: filled, 94% on Se, 6% on Sn"], "r²SCAN+rVV10 with spin–orbit coupling": ["0.08 (×2): filled", "0.12 (×2): filled", "0.15 (×2): filled", "0.44 (×2): filled", "0.56 (×2): filled", "0.78 (×2): filled"]}, "charge_correction_eV": 2.22, "nearest_atoms": ["Se 1.42 -1.04 0.96", "Se 0.19 -1.75 -0.97", "Se 0.09 2.37 1.54", "Se -2.09 1.11 -1.54", "Se -2.19 -1.16 1.99", "Se 2.10 1.31 -1.99", "Sn -1.83 3.17 0.00", "Sn 1.81 3.20 -0.19", "Sn -3.68 0.03 0.19", "Sn 3.70 0.06 -0.42", "Sn -1.90 -3.18 0.42", "Sn 2.00 -3.46 0.00"]}], "lowest_neutral_shapes_of_the_search": [{"method": "r²SCAN+rVV10, roughly, in the small cell", "above_the_lowest_eV": 0.0, "net_spin_μB": 0, "structure": "A site of Sn is empty, and around it Se–Se is 2.42 (×2), 3.34 (×2), 3.80 (×4), 3.85 (×2) and 3.95 (×2) Å, against 3.82 and 3.85 Å in the perfect sheet. Of the host's atoms, these have drawn together: Se–Se from 3.85 to 2.42 Å (×2). The sheet bends by 0.3 Å across the cell."}, {"method": "r²SCAN+rVV10, roughly, in the small cell", "above_the_lowest_eV": 0.15, "net_spin_μB": 0, "structure": "A site of Sn is empty, and around it Se–Se is 2.30, 2.45, 3.23, 3.61, 3.64, 3.67, 3.72, 3.80, 3.95, 3.99, 4.02 and 4.09 Å, against 3.82 and 3.85 Å in the perfect sheet. Of the host's atoms, these have drawn together: Se–Se from 3.82 to 2.30 Å and Se–Se from 3.85 to 2.45 Å. Of the host's atoms, these have drawn apart: Se–Sn from 2.71 to 3.20 Å, Se–Sn from 2.71 to 3.35 Å and Se–Sn from 2.71 to 3.45 Å. The sheet bends by 0.3 Å across the cell."}, {"method": "r²SCAN+rVV10, roughly, in the small cell", "above_the_lowest_eV": 0.18, "net_spin_μB": 0, "structure": "A site of Sn is empty, and around it Se–Se is 2.40, 3.42, 3.69, 3.81, 3.83, 3.85, 3.87, 3.93, 4.04, 4.10, 4.59 and 4.98 Å, against 3.82 and 3.85 Å in the perfect sheet. Of the host's atoms, these have drawn together: Se–Se from 3.82 to 2.37 Å and Se–Se from 3.85 to 2.40 Å. Of the host's atoms, these have drawn apart: Se–Sn from 2.71 to 3.32 Å and Se–Sn from 2.71 to 3.78 Å. The sheet bends by 0.3 Å across the cell."}, {"method": "r²SCAN+rVV10, roughly, in the small cell", "above_the_lowest_eV": 0.48, "net_spin_μB": 0, "structure": "A site of Sn is empty, and around it Se–Se is 2.42 (×2), 3.22, 3.26, 3.62 (×2), 3.64, 3.70, 3.75, 3.89, 3.93 and 4.39 Å, against 3.82 and 3.85 Å in the perfect sheet. Of the host's atoms, these have drawn together: Se–Se from 3.85 to 2.42 Å (×2). The sheet bends by 0.2 Å across the cell."}], "the_same_neutral_atoms_as_another_defect": {"lower_by_eV": {"HSE06": 0.64, "r²SCAN+rVV10": 0.7}, "method": "HSE06", "net_spin_μB": 0, "structure": "One Se lies 0.60 Å along the normal from a site of Sn, with 2 Se at 2.42 Å. From it, that site's other neighbours are 3 Se at 2.99 (×2) and 3.41 Å. A site of Se is empty, and around it Sn–Sn is 4.29 Å, against 3.82 Å in the perfect sheet. Those two sites are 2.71 Å apart. The sheet bends by 0.2 Å across the cell."}, "run_times": ["r²SCAN+rVV10 single point in our DFT code (36 atoms): 18 s on 4 vCPUs (AMD EPYC).", "r²SCAN+rVV10 rough relaxations of the search, up to eight in turn, in our DFT code, 18 runs (35 atoms): 41 to 1,714 s each on 4 vCPUs (AMD EPYC, Intel Xeon).", "relaxations with a learned potential, and not DFT (35 atoms): 8 s on one shared H100.", "relaxations with the learned potential PET-MAD, and not DFT (35 atoms): 85 s on 16 vCPUs (AMD EPYC).", "r²SCAN+rVV10 single point in our DFT code, 7 runs (107 to 108 atoms): 45 to 126 s each on 16 vCPUs (AMD EPYC, Intel Xeon).", "r²SCAN+rVV10 relaxation in our DFT code, 20 runs (107 atoms): 94 to 554 s each on 16 vCPUs (AMD EPYC, AMD EPYC 9755).", "HSE06 single point in our DFT code (108 atoms): 14 s on one H200.", "HSE06 relaxation in our DFT code, 16 runs (107 atoms): 13 to 39 s each on one H200.", "HSE06 relaxation in our DFT code (107 atoms): 20 s on one H100.", "HSE06 relaxation in our DFT code, 4 runs (107 atoms): 400 to 1,119 s each on 16 vCPUs (AMD EPYC, AMD EPYC 9755, Intel Xeon).", "r²SCAN+rVV10 search for a lower electronic state in our DFT code, 7 runs (107 atoms): 175 to 442 s each on 16 vCPUs (AMD EPYC, Intel Xeon).", "HSE06 search for a lower electronic state in our DFT code, 5 runs (107 atoms): 35 to 45 s each on one H200.", "screened hybrid single point in our DFT code (108 atoms): 36 s on one H200.", "screened hybrid single point with a search for a lower electronic state in our DFT code, 3 runs (107 atoms): 46 to 115 s each on one H200.", "rev-vdW-DF2 single point in our DFT code (108 atoms): 47 s on 16 vCPUs (AMD EPYC).", "rev-vdW-DF2 relaxation with a search for a lower electronic state in our DFT code, 5 runs (107 atoms): 64 to 303 s each on 16 vCPUs (AMD EPYC, Intel Xeon).", "r²SCAN+rVV10 spin–orbit single point in our DFT code (108 atoms): 14 s on one H200.", "r²SCAN+rVV10 spin–orbit single point with a search for a lower electronic state in our DFT code, 4 runs (107 atoms): 13 to 38 s each on one H200.", "screened hybrid single point with a search for a lower electronic state in our DFT code (107 atoms): 55 s on one H100.", "HSE06 search for a lower electronic state in our DFT code, in which at least one calculation stopped for want of memory (107 atoms): 1,582 s on 16 vCPUs (AMD EPYC).", "HSE06 search for a lower electronic state in our DFT code (107 atoms): 885 s on 60 vCPUs (AMD EPYC).", "screened hybrid single point with a search for a lower electronic state in our DFT code (107 atoms): 1,650 s on 32 vCPUs (Intel Xeon).", "r²SCAN+rVV10 spin–orbit single point with a search for a lower electronic state in our DFT code (107 atoms): 131 s on 32 vCPUs (AMD EPYC)."]}